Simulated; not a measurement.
{"formula": "Mg8CuAg2", "space_group": "C2/m", "property": "Bader charges", "method": {"name": "r²SCAN, with Bader's analysis of the density", "program": "our DFT code", "known_error": "In our tests on over 100 crystals, our DFT code's and VASP's mean charges of an element differed by 0.01 e in the median, and by about 0.3 e at most, in perchlorates, where our DFT code's match a calculation with all the electrons."}, "notes": ["A Bader charge is not an oxidation state: in a salt it's usually smaller, and in an alloy it also counts how the atoms share the space.", "Our own script averages the atoms' charges, and gives any maximum of the density on a bond between two like atoms of a non-metal or metalloid to those atoms.", "Electrons between the atoms, as in an electride, count as an atom's unless the density has a maximum there."], "values": {"mean_charges_e": {"Mg": 1.36, "Cu": -3.77, "Ag": -3.57}, "mean_basin_volumes_Å3": {"Mg": 8.5, "Cu": 48.3, "Ag": 50.0}}, "structure": {"cell": {"a": 15.273, "b": 4.687, "c": 6.576, "beta": 113.33}, "sites": [["Mg", "4i", 0.107, 0, 0.4273], ["Mg", "4i", 0.1593, 0, 0.9251], ["Mg", "4i", 0.3145, 0, 0.752], ["Mg", "4i", 0.482, 0, 0.2275], ["Cu", "2a", 0, 0, 0], ["Ag", "4i", 0.3189, 0, 0.3262]], "relaxed_in": "r²SCAN", "starting_structure": "a calculated one from the Alexandria database"}, "ground_state": {"method": "r²SCAN", "program": "our DFT code", "energy_above_hull_meV_per_atom": 42, "magnetic_order": "none"}, "run_times": {"this_property": ["Our DFT code, r²SCAN single point with Bader charges (11 atoms, 432 k-points): 18 s on 16 vCPUs (AMD EPYC)."]}}